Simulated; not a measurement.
{"formula": "DyCo(CN)6·4H2O", "space_group": "Cmcm", "property": "lattice thermal conductivity", "of": {"temperature_K": 600}, "method": {"name": "the phonons' Boltzmann equation with three-phonon, four-phonon and isotope scattering, and wave-like tunnelling between branches, on forces from r²SCAN+rVV10", "program": "Our DFT code, phono3py 4.13 and FourPhonon 1.3, with our own scripts for the force constants", "known_error": "In our tests near 300 K, some in PBEsol, crystals that were too anharmonic for this method or had imaginary modes came out at 0.3 to 4 times the measured value."}, "notes": ["An element's sites are numbered in the order in which the structure lists them.", "Wavevectors q are in the reciprocal axes of the conventional cell.", "Our tests of these vibrations against measurement had no crystal with a partly filled 4f shell in the core.", "The remaining notes are on the crystal's structure and ground state.", "Dy is calculated as trivalent, with its 4f electrons held in the core, so their moment and levels are left out. Its PAW file is pslibrary's, regenerated with an added f projector that was set by agreement with VASP.", "The gap in r²SCAN+rVV10 is usually too narrow, but the 4f levels that are left out, above all Pr's and Tb's, can really lie inside a wide gap, and make the real one narrower still.", "r²SCAN puts the magnetic metals Cr, Fe and Co too low in energy beside many of their compounds, so this crystal's energy above the hull may be too high."], "caution": "Some of these results are doubtful; see the notes after them.", "structure": {"cell": {"a": 7.26, "b": 12.423, "c": 13.37}, "sites": [["Dy", "4c", 0, 0.3237, 0.25], ["Co", "4a", 0, 0, 0], ["C", "8f", 0, 0.1366, 0.0564], ["C", "16h", 0.1827, 0.0443, 0.5887], ["O", "8f", 0, 0.345, 0.6014], ["O", "8g", 0.2456, 0.7114, 0.25], ["N", "8f", 0, 0.222, 0.0917], ["N", "16h", 0.2009, 0.4263, 0.1414], ["H", "8f", 0, 0.3143, 0.5344], ["H", "8f", 0, 0.4224, 0.5934], ["H", "16h", 0.1716, 0.306, 0.691]], "relaxed_in": "r²SCAN+rVV10", "starting_structure": "a measured one from the Crystallography Open Database"}, "values": {"conductivity_W_per_m_K": null}, "ground_state": {"method": "r²SCAN+rVV10", "program": "our DFT code", "energy_above_hull_meV_per_atom": 204, "magnetic_order_without_4f_moments": "none"}, "notes_on_the_results": {"notes": ["The conductivity isn't settled, since the calculation gives its phonons a mean width of 81.9% of their frequencies, counting none as over 100%, which is too wide for the method, whose limit is 8%. That width may be the method's error, since the crystal has stiff bonds, with phonons up to 3750 cm⁻¹, and where such bonds swing, as in a molecular ion, this method can overstate four-phonon scattering. Without four-phonon scattering, whose calculated rates are unsure once they are so high, the mean width would be 7.5%. The fitted force constants give no imaginary phonon.", "The solution itself came to 1.58 W/(m K), as a mean over directions. That and the figures below may be far off, and count as no values. In our tests, crystals that were too anharmonic mostly came out at 0.4 to 0.9 times their measured conductivities, but CuI at 4 times. The force constants were fitted to the forces in 36 randomly displaced supercells, with Born charges found by perturbation theory in our DFT code with r²SCAN.", "By direction, the solution came to 0.91 W/(m K) along a, 1.88 along b and 1.94 along c.", "The heat capacity is 2.65 MJ/(m³ K). In displacements as large as classical thermal motion's, the cubic forces are 23% of the harmonic ones. The strongest bonds set that figure, which says little of a loosely held atom. Over all the modes, most of which carry little heat, the phonons' widths are on average 81.9% of their frequencies, and would be 7.5% without four-phonon scattering. Four-phonon collisions make 80% of the scattering of those that carry the heat.", "Half of the heat is carried by phonons below 26 cm⁻¹, and nine tenths below 203, in a spectrum that reaches 3750 and whose widest gap runs from 2252 to 3421. Half is carried by free paths of over 0.88 nm, in modes that hold 0.15% of the heat capacity. Half is carried by phonons that are faster than 2.2 km/s, and half by those that live longer than 0.43 ps. These medians follow whichever modes still carry the heat, so more scattering can raise them. Those figures are of the mean over directions. In the worst one, half of the heat is carried by modes that hold 0.46% of the heat capacity, and the carriers' velocities have a median component that way of 1.7 km/s, and their lifetimes a median of 0.07 ps. In the best, those are 0.06%, 1.7 km/s and 1.7 ps.", "By frequency, in steps of 25 cm⁻¹ from zero, the shares of the heat are 11, 59, 6, 5, 2, 2, 2, 2, 3 and 3%, with 4% above 250. By branch, counted from the lowest at each wavevector, the first 6 carry 33, 32, 6, 1, 1 and 2%, and the other 150 together 24%.", "These are the 8 modes with the largest shares of the heat on this mesh of 90 wavevectors, each with its number of equivalent wavevectors, its frequency, speed and lifetime, and their joint share: branch 1 at q = (0, 1/3, 1/3), ×4, 26 cm⁻¹, 2.2 km/s, 2.1 ps, 18.4%; branch 2 at q = (0, 0, 1/3), ×2, 26 cm⁻¹, 2.9 km/s, 1.7 ps, 14.7%; branch 1 at q = (0, 1/3, 0), ×2, 20 cm⁻¹, 2.0 km/s, 2.1 ps, 9.5%; branch 2 at q = (0, 1/3, 0), ×2, 26 cm⁻¹, 2.4 km/s, 0.56 ps, 3.6%; branch 2 at q = (0, 2/3, 0), ×2, 45 cm⁻¹, 2.0 km/s, 1.1 ps, 3.1%; branch 2 at q = (0, 2/3, 1/3), ×4, 44 cm⁻¹, 2.1 km/s, 0.44 ps, 2.8%; branch 3 at q = (0, 1/3, 0), ×2, 41 cm⁻¹, 4.1 km/s, 0.15 ps, 2.7%; branch 2 at q = (1/5, 0, 0), ×2, 26 cm⁻¹, 3.1 km/s, 0.23 ps, 2.5%. The modes nearest Γ also stand for the longer waves that the mesh misses, so their shares, and those of the lowest frequencies, depend on the mesh. The four-phonon rates are sampled at random, so the lifetime and share of a mode that is scattered mostly that way can be far off.", "It would be 23% higher without four-phonon scattering, the same with one isotope of each element, and the same by relaxation times. Tunnelling between modes gives 98% of it, or 1.5 W/(m K), which is left out of the shares of the heat above. In grains of 100 nm, whose walls scatter every phonon, it is 1.58 W/(m K), or 100% as much. That includes 1.5 W/(m K) of tunnelling, which was calculated again with the walls' scattering added to the modes' widths. Of the heat in those grains, tunnelling aside, half is carried below 28 cm⁻¹ and nine tenths below 205, and the lowest three branches carry 71%. With tunnelling, the conductivity within such a grain is 0.91 W/(m K) along a, 1.88 along b and 1.93 along c. Tunnelling isn't calculated again for the mean values without four-phonon scattering and with one isotope of each element, but is held at 1.5 W/(m K).", "By the fitted force constants, the lowest optical mode at Γ is 48 cm⁻¹, with 36% of its kinetic energy on N (21% on N2 and 15% on N1), 33% on O (27% on O2), 16% on Dy and 12% on C; and the lowest mode of the waves that double the cell, at q = (0, 0, 1/2), is 33 cm⁻¹, moving the atoms mostly along a, with 29% of its kinetic energy on Dy, 27% on N (16% on N2 and 11% on N1), 18% on O (12% on O2) and 15% on C. Under 40 cm⁻¹ the fit can be off by tens of cm⁻¹, and can hide a weak instability. A mode can be low because its atoms are heavy, so these shares needn't show which atom is held most loosely.", "At 600 K its phonons are strongly damped. Heat then also shifts their frequencies, which is left out, and can change the value by a third or more. The widths and the four-phonon share may be too high, and the conductivity too low, since the crystal has stiff bonds, with phonons up to 3750 cm⁻¹, and where such bonds swing, as in a molecular ion, this method can overstate four-phonon scattering. The 4f levels of Dy, which scatter phonons and hold heat in a real crystal, are left out. Hydrogen's zero-point motion is large, and its effect on the force constants is left out. In our test, r²SCAN gave LiH 1.5 times its measured conductivity, and NaH 3 times a pressed pellet's.", "A separate calculation of its harmonic spectrum, by frozen waves, found no imaginary mode at its own wavevectors."]}, "run_times": {"this_property": ["Drawing of randomly displaced supercells: 3 s on 4 vCPUs (AMD EPYC).", "Our DFT code, r²SCAN+rVV10 single point, 40 runs: from 8 s (156 atoms, 2 k-points) to 47 s (260 atoms, 4 k-points) on 16 vCPUs (AMD EPYC), summing to 14 min.", "Our DFT code, r²SCAN DFPT permittivity and Born charges with their ground state (52 atoms, 16 k-points): 2.3 min on 16 vCPUs (AMD EPYC).", "phono3py and FourPhonon, phonon Boltzmann transport with three-phonon scattering and randomly sampled four-phonon processes, after a fit of force constants to given forces (52 atoms, 90 three-phonon q-points): 8.1 min on 16 vCPUs (AMD EPYC).", "Together these used 6.5 vCPU-hours."]}}